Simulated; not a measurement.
{"formula": "TlS", "space_group": "I4/mcm", "property": "relaxed structure and ground state", "method": {"name": "RPBE", "program": "dft", "in_general": "The crystal is relaxed with density functional theory in a plane-wave PAW code, using RPBE, a GGA functional, with spin. DFT starts from a learned potential's guess (PET-MAD or PET-OMat) where that lies near the starting structure, and from the starting structure too where the guess goes far. A few collinear magnetic orders are tried wherever a moment survives, and the relaxation keeps the starting symmetry unless such an order lowers it. All this is at 0 K, for perfectly ordered crystals, without zero-point energy, spin–orbit coupling, a Hubbard U or long-range dispersion forces.", "caveats": ["Spin–orbit coupling, which is left out, may narrow this gap. In our tests on 202 insulators with thallium, pooled over methods from PBE and r²SCAN to hybrids and G₀W₀, it took 0.15 eV off the gap in the median, and up to 1.0."]}, "values": {"volume_Å3_per_atom": 30.53, "density_g_per_cm3": 6.43, "formation_energy_eV_per_atom": -0.189, "band_gap_eV": 1.12, "least_direct_gap_eV": 1.28, "magnetic_order": "none"}, "structure": {"cell": {"a": 8.294, "c": 7.101}, "sites": [["Tl", "4a", 0, 0, 0.25], ["Tl", "4b", 0, 0.5, 0.25], ["S", "8h", 0.164, 0.664, 0]], "relaxed_in": "RPBE", "starting_structure": "a measured one from the Crystallography Open Database", "before_relaxation": {"space_group": "I4/mcm", "cell": {"a": 7.786, "c": 6.8}, "sites": [["Tl", "4a", 0, 0, 0.25], ["Tl", "4b", 0, 0.5, 0.25], ["S", "8h", 0.179, 0.679, 0]]}}, "measured": ["Measured at an unlisted temperature: a = 7.786 Å and c = 6.800 Å (Hahn and Klingler, Zeitschrift für anorganische und allgemeine Chemie 260, 110, 1949; COD 1538054). The relaxed volume is 18.5% larger. In the measured cell, the relaxed fractional coordinates put every atom within 0.17 Å of its measured place."], "notes_on_the_results": {"notes": ["Relaxed TlS: space group I4/mcm, 8 atoms in the primitive cell, 30.53 Å³ per atom, 6.43 g/cm³", "Neighbours: Tl1 has 2 Tl at 3.55 Å (180° apart). Tl2 has 4 S at 2.62 Å [TlS₄ tetrahedron, angles 95 to 117°]. S has 2 Tl at 2.62 Å (85° apart).", "The strongest bonds, judged by their lengths, form chains, and the shortest contact between those is Tl–S at 3.57 Å.", "Formation energy: −0.189 eV per atom, from hcp Tl (space group P6_3/mmc) and orthorhombic S₈ (space group Fddd).", "Magnetism: no moments survive from a start with parallel spins.", "Band gap (RPBE): 1.12 eV, indirect, from the zone-boundary point k = (1, 0, 0) to a point near k = (0.5, 0.5, 0.24). The least direct gap is 1.28 eV, at the zone-boundary point k = (1, 0, 0). Spin–orbit coupling, which is left out, may narrow this gap. In our tests on 202 insulators with thallium, pooled over methods from PBE and r²SCAN to hybrids and G₀W₀, it took 0.15 eV off the gap in the median, and up to 1.0. Here k is in the reciprocal axes of the conventional cell."]}, "run_times": {"this_calculation": ["RPBE single point (8 atoms, 45 k-points, spin-polarised): 11 s on 4 vCPUs (Intel Xeon).", "RPBE relaxation, 2 runs (8 atoms): 29 s (192 k-points, 4 steps) and 43 s (45 k-points, 9 steps) on 4 vCPUs (Intel Xeon).", "RPBE single point with band energies, 3 runs (8 atoms, 45 k-points): from 5 s (bands at 9 k-points) to 9 s (bands at 35 k-points) on 4 vCPUs (Intel Xeon), summing to 21 s.", "Together these used 6.9 vCPU-minutes."]}}